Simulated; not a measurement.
{"formula": "Ta3B4", "space_group": "Immm", "property": "Raman spectrum", "method": {"name": "harmonic modes at Γ, from force constants by perturbation theory in r²SCAN", "program": "The DFT code, with our own scripts for the modes and their symmetries", "known_error": "In our tests on 8 metals, half of 23 measured Raman lines were met within 2.1%, but three were 13 to 15% off."}, "notes": ["The lines' areas aren't calculated.", "The k-points can move a metal's low modes far: in our tests a denser mesh raised one by half in one metal, and made a large imaginary one real in another.", "The values leave out spin–orbit coupling."], "caution": "Some of these results are doubtful; see the notes after them.", "values": {"lines_allowed_by_symmetry": 9, "strongest_line_cm-1": null, "strongest_line_percent_of_area": null, "strongest_line_efficiency_1e-9_per_cm_per_sr": null, "total_efficiency_1e-9_per_cm_per_sr": null, "lines": [{"frequency_cm-1": 158, "symmetry": "B2g", "kinetic_energy_and_motion": "Ta 98%"}, {"frequency_cm-1": 158, "symmetry": "B3g", "kinetic_energy_and_motion": "Ta 97%"}, {"frequency_cm-1": 207, "symmetry": "Ag", "kinetic_energy_and_motion": "Ta 100%"}, {"frequency_cm-1": 501, "symmetry": "B2g", "kinetic_energy_and_motion": "B 98%"}, {"frequency_cm-1": 545, "symmetry": "Ag", "kinetic_energy_and_motion": "B 100%"}, {"frequency_cm-1": 559, "symmetry": "B3g", "kinetic_energy_and_motion": "B 99%"}, {"frequency_cm-1": 574, "symmetry": "B3g", "kinetic_energy_and_motion": "B 98%"}, {"frequency_cm-1": 697, "symmetry": "B2g", "kinetic_energy_and_motion": "B 100%; stretches B–B"}, {"frequency_cm-1": 778, "symmetry": "Ag", "kinetic_energy_and_motion": "B 100%; stretches B–B"}], "optical_modes_by_where_symmetry_allows_them": {"Raman": "3Ag + 3B2g + 3B3g", "infrared": "3B1u + 3B2u + 3B3u"}}, "structure": {"cell": {"a": 3.134, "b": 3.288, "c": 13.997}, "sites": [["Ta", "2a", 0, 0, 0], ["Ta", "4j", 0.5, 0, 0.1851], ["B", "4i", 0, 0, 0.4359], ["B", "4j", 0.5, 0, 0.3663]], "relaxed_in": "r²SCAN", "starting_structure": "a measured one from the Crystallography Open Database"}, "ground_state": {"method": "r²SCAN", "program": "dft", "energy_above_hull_meV_per_atom": 0, "magnetic_order": "none"}, "notes_on_the_results": {"notes": ["In r²SCAN the crystal has no gap, so any laser would be in resonance.", "A separate calculation of its harmonic spectrum, by frozen waves, found no imaginary mode at its own wavevectors."]}, "run_times": {"this_property": ["r²SCAN DFPT Γ-point phonons with their ground state (7 atoms, 1,296 k-points): 12 min on 16 vCPUs (AMD EPYC)."]}}